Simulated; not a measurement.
{"formula": "Rb2AgHg2Cl8", "space_group": "C2/m", "property": "band gap", "method": {"name": "HSE06, without phonons or spin–orbit coupling, but for the values that name the coupling", "program": "dft", "known_error": "We have no test on such magnets, and in our tests on 44 magnetic insulators of 3d metals HSE06 missed the measured gap by 0.7 eV on average."}, "notes": ["Whether the gap is direct is judged in the zone of the magnetic cell, which is twice as large as the crystal's primitive cell and folds its bands.", "That is with the moments along c, and is only an estimate, since a magnet's band edges may be other states in the two methods.", "The remaining notes are on the crystal's structure and ground state.", "r²SCAN+rVV10 can choose the wrong magnetic order, or give one to a crystal that really has none."], "structure": {"cell": {"a": 11.448, "b": 6.808, "c": 9.508, "beta": 107.69}, "sites": [["Rb", "4i", 0.4017, 0, 0.1739], ["Ag", "2a", 0, 0, 0], ["Hg", "4i", 0.1381, 0, 0.399], ["Cl", "4i", 0.0766, 0, 0.698], ["Cl", "4i", 0.3508, 0, 0.5054], ["Cl", "8j", 0.1428, 0.2489, 0.1387]], "relaxed_in": "r²SCAN+rVV10", "starting_structure": "a calculated one, made by putting other elements into a structure from the Materials Project or the Crystallography Open Database and relaxing it with the learned potential PET-OMat"}, "values": {"band_gap_eV": 1.67, "gap_type": "indirect, but nearly direct", "least_direct_gap_eV": 1.68, "band_gap_with_spin_orbit_eV": 1.67, "sizes_of_the_largest_moments_within_atomic_spheres_μB": {"Ag": 0.39, "Cl": 0.12}}, "ground_state": {"method": "r²SCAN+rVV10", "program": "dft", "energy_above_hull_meV_per_atom": 13, "band_gap_eV": 0.67, "band_gap_with_spin_orbit_eV": 0.67, "magnetic_order": "antiferromagnetic"}, "notes_on_the_results": {"notes": ["Spin–orbit coupling doesn't change the gap in r²SCAN+rVV10 on this structure, and so is taken not to change HSE06's."]}, "run_times": {"this_property": ["HSE06 single point with band energies (26 atoms, 12 k-points, bands at 7 k-points, spin-polarised): 88 s on 32 vCPUs (Intel Xeon)."]}}